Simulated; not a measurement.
{"film": "amorphous In–Ga–Zn oxide (In:Ga:Zn = 2:1:2)", "defect": "one added H", "method": "Plane-wave PAW DFT in VASP 6.6.1, with the potentials In_d, Ga_d_GW, Zn, O and H, at 450 eV, in a periodic amorphous cell of about 72 metal atoms, made self-consistent at the one k-point (¼, ¼, ¼). Each run begins with a rough one in PBEsol, which in a charged cell gives a BRMIX warning, as it starts from neutral atoms. Every run is a single point at a structure that r²SCAN relaxed in our DFT code, in a cell that a learned potential had quenched. A defect's structure is a minimum from a search about one site. It needn't be the lowest there, nor its charge the stable one. The cell has one defect for about 100 O, and a uniform background cancels any charge. Its O are matched to the perfect film's by the least movement, which also names any vacant site, and a distance from the defect is from the nearest of that site and its H. The O K edge is the absorption of X-rays by one O's 1s electron, in the dipole approximation, as the mean of three polarisations. The cell is made self-consistent, without spin, with a whole 1s electron or half of one taken from that O and from the cell, in the meta-GGA r²SCAN or LAK. With that density held, the empty levels are found at four special k-points. A line's energy is its level, plus the cost in total energy of the whole hole in the same functional, plus one constant for each method, which puts crystalline ZnO's highest peak at 537.6 eV, the median of seven published spectra, which span 1.1 eV. Lines are Gaussians, 1 eV wide at half height, and there are no vibrations or excitations of a second electron. Everything is for 528 to 548 eV. The edge is where the cross-section first reaches 0.25 Mb, the mean energy is weighted by it, and a peak is a maximum that stands out by 3% of the highest. An initial-state shift is the depth of r²SCAN's 1s level with no hole, less the mean in the perfect cell. For that, the levels of the half of the atoms that lie furthest from the defect are aligned with the perfect cell's. The O is the hydroxyl's, or at a vacancy the one within 4 Å whose level the vacancy changes most, up or down. It's compared with the O at the same site of the perfect film. A film's spectrum would be the mean over all its O. The initial-state shifts aren't corrected for the charged defect's periodic images or background. In, Ga and Zn count as bonded to O within 2.65, 2.35 and 2.5 Å, and to H within 2.45, 2.2 and 2.25, and H to O within 1.3.", "film's_making": "The film is modelled by 7 cubic, periodic and stoichiometric cells of 161 atoms, with no surface and no hydrogen of their own. A learned potential cooled each from a melt, at 10 K/ps from 1,900 to 700 K, at no pressure. 1 more of this film's cells was dropped for beginning to crystallise. r²SCAN relaxed the cells to zero pressure, though a cube keeps a shear stress of about 1 GPa, and aged them: it put a vacancy (neutral, and +2) or a proton at each O, or a hydride beside each metal atom, relaxed, undid that and relaxed again, and kept any form that was over 0.04 eV lower with no O–O or metal–metal bond. A wider search can still find lower ones. A sputtered or ALD film isn't made so, and its structure may differ.", "known_errors": "At three sites in r²SCAN with a whole hole, a 3×3×3 mesh in place of the four k-points changed the cross-section by 1% on average, and moved the edge and peaks by at most 0.1 eV, though a faint peak can come or go. No larger cell was tried, and no second code has repeated a spectrum.", "lab_check": "Six measured peaks of crystalline β-Ga₂O₃, In₂O₃ and Mg(OH)₂ were compared with our nearest ones. On the scale that we had fixed beforehand, from the highest peaks of ZnO and MgO, r²SCAN's with a whole hole were 1.0 eV off on average, or 30% of the peaks' spacing, which misses our bar of 15%. That matched different peaks of MgO, so after seeing the spectra we set the scale here on ZnO alone. On it the miss is 0.5 eV (15%) with a whole hole in either functional, which is no fresh test. Half a hole does as well on the oxides, but gives no separate first peak in the hydroxide. The heights weren't checked, and we found no measured spectrum of a film like these or of a defect.", "series": "O K edges: added H atoms in amorphous In–Ga–Zn oxide (In:Ga:Zn = 2:1:2)", "cell": {"name": "cell 7, site 71", "atoms_with_no_defect": "In28 Ga14 Zn28 O91", "side_Å": 12.69, "film's_density_g/cm³": 6.03}, "charge": "+1", "hydrogen_is": "a hydroxyl", "atoms_within_4_Å_of_the_defect_or_described_below,_by_their_numbers_in_this_cell,_xyz_in_Å": "H 161: 0.00 0.00 0.00; O 87: -0.62 0.11 0.78; O 144: 0.94 0.01 -1.38; Zn 50: 0.24 -1.81 -1.69; Ga 37: -0.27 -1.26 2.19; Zn 52: -0.34 1.42 -2.09; O 71: 1.40 -0.33 2.21; O 135: 0.76 -2.57 -0.04; In 26: 0.92 1.64 1.97; In 19: -2.02 1.71 0.65; O 92: -2.19 1.18 -1.46; O 103: -0.01 2.82 -0.82; O 111: -1.54 -2.48 1.53; Zn 64: -2.54 -0.58 -2.04; Ga 38: 2.55 -2.35 0.02; O 110: -0.96 2.43 2.34; O 133: 2.57 2.30 0.82; O 72: -1.39 -1.96 -2.75; Zn 51: 1.89 3.13 -0.85; In 7: 2.05 0.19 -3.15; Zn 49: 3.68 1.05 -0.21; O 81: 3.78 -0.83 0.02; O 88: -1.13 -0.46 3.74; O 122: -0.08 0.82 -3.88", "about_this_form": ["The film doesn't go back once this defect is undone, so its changes include a lasting rearrangement."], "O": "atom 87", "is": "a hydroxyl's O", "neighbours_(and_how_many_O_each_metal_has)": "Ga at 2.00 Å (5 O), In at 2.13 Å (5 O), In at 2.47 Å (5 O); H at 1.000 Å", "from_the_defect_Å": 1.0, "in_the_perfect_film": "Ga at 1.93 Å (5 O), Zn at 2.00 Å (4 O), In at 2.10 Å (5 O)", "moved_from_there_Å": 0.73, "initial-state_shift_in_r²SCAN_eV": 0.43, "of_which_the_change_from_the_perfect_film_eV": 0.81, "absorption_in_the_perfect_film": {"cross-section_in_Mb_at_every_0.5_eV_from_528_eV": {"r²SCAN, whole hole": "0.00 0.00 0.00 0.00 0.01 0.03 0.09 0.20 0.34 0.54 0.74 0.87 0.91 0.89 0.84 0.75 0.67 0.67 0.65 0.69 0.78 0.72 0.57 0.51 0.56 0.57 0.53 0.46 0.42 0.42 0.42 0.38 0.35 0.35 0.37 0.38 0.39 0.40 0.42 0.44 0.43", "r²SCAN, half a hole": "0.00 0.00 0.00 0.01 0.03 0.08 0.16 0.26 0.40 0.56 0.72 0.80 0.83 0.90 0.94 0.85 0.79 0.77 0.79 0.91 0.94 0.81 0.68 0.68 0.73 0.73 0.67 0.58 0.55 0.54 0.50 0.41 0.41 0.44 0.44 0.43 0.44 0.46 0.49 0.49 0.48", "LAK, whole hole": "0.00 0.00 0.00 0.00 0.01 0.04 0.10 0.20 0.34 0.54 0.73 0.86 0.89 0.88 0.82 0.72 0.63 0.62 0.62 0.67 0.75 0.70 0.55 0.49 0.52 0.54 0.52 0.46 0.41 0.42 0.42 0.38 0.34 0.34 0.36 0.36 0.37 0.39 0.41 0.43 0.43"}, "peaks_in_eV_(and_Mb)": {"r²SCAN, whole hole": "534.1 (0.91), 538.1 (0.78), 540.4 (0.58)", "r²SCAN, half a hole": "534.9 (0.95), 537.8 (0.95), 540.3 (0.74)", "LAK, whole hole": "534.1 (0.89), 538.1 (0.75), 540.5 (0.54)"}, "edge_eV": {"r²SCAN, whole hole": 531.7, "r²SCAN, half a hole": 531.44, "LAK, whole hole": 531.69}, "mean_energy_eV": {"r²SCAN, whole hole": 538.68, "r²SCAN, half a hole": 538.82, "LAK, whole hole": 538.65}}, "absorption_with_the_defect": {"cross-section_in_Mb_at_every_0.5_eV_from_528_eV": {"r²SCAN, whole hole": "0.00 0.00 0.00 0.00 0.00 0.00 0.00 0.01 0.03 0.08 0.18 0.32 0.48 0.62 0.70 0.73 0.69 0.64 0.67 0.72 0.80 0.94 1.19 1.31 1.25 1.07 0.87 0.78 0.74 0.62 0.52 0.46 0.42 0.40 0.39 0.37 0.35 0.36 0.36 0.34 0.33", "r²SCAN, half a hole": "0.00 0.00 0.00 0.00 0.00 0.00 0.01 0.02 0.06 0.13 0.23 0.36 0.48 0.56 0.61 0.60 0.59 0.61 0.64 0.65 0.59 0.57 0.69 0.89 1.18 1.44 1.49 1.37 1.18 1.01 0.87 0.70 0.60 0.54 0.48 0.45 0.46 0.47 0.44 0.42 0.40", "LAK, whole hole": "0.00 0.00 0.00 0.00 0.00 0.00 0.00 0.01 0.02 0.07 0.16 0.29 0.44 0.58 0.68 0.74 0.71 0.66 0.68 0.72 0.77 0.91 1.17 1.28 1.20 1.05 0.86 0.75 0.72 0.64 0.54 0.47 0.43 0.41 0.39 0.37 0.35 0.35 0.35 0.34 0.33"}, "peaks_in_eV_(and_Mb)": {"r²SCAN, whole hole": "535.4 (0.73), 539.5 (1.31)", "r²SCAN, half a hole": "537.3 (0.65), 540.8 (1.50)", "LAK, whole hole": "535.5 (0.74), 539.4 (1.28)"}, "edge_eV": {"r²SCAN, whole hole": 533.26, "r²SCAN, half a hole": 533.07, "LAK, whole hole": 533.37}, "mean_energy_eV": {"r²SCAN, whole hole": 539.82, "r²SCAN, half a hole": 540.42, "LAK, whole hole": 539.85}}, "change_from_the_perfect_film_eV": {"edge": {"r²SCAN, whole hole": 1.56, "r²SCAN, half a hole": 1.63, "LAK, whole hole": 1.68}, "mean energy": {"r²SCAN, whole hole": 1.14, "r²SCAN, half a hole": 1.6, "LAK, whole hole": 1.19}}, "run_times": ["r²SCAN ground state, with core levels and field gradients, in VASP, 2 runs (161 to 162 atoms): 661 to 686 s each on 16 vCPUs (AMD EPYC).", "r²SCAN single point with a core hole, and its absorption at that density, in VASP, 2 runs (161 to 162 atoms): 1,438 to 1,462 s each on 16 vCPUs (AMD EPYC, Intel Xeon).", "r²SCAN single point with half a core hole, and its absorption at that density, in VASP, 2 runs (161 to 162 atoms): 1,474 to 2,184 s each on 16 vCPUs (AMD EPYC, Intel Xeon).", "LAK single point with a core hole, and its absorption at that density, in VASP, 2 runs (161 to 162 atoms): 1,837 to 4,267 s each on 16 vCPUs (AMD EPYC, Intel Xeon).", "LAK ground state, with core levels and field gradients, in VASP, 2 runs (161 to 162 atoms): 616 to 944 s each on 16 vCPUs (AMD EPYC, Intel Xeon)."]}